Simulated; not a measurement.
{"material": "amorphous SiO₂/largely crystalline HfO₂ with an oxide layer of 75% Al and 25% Sc", "family": "dipole layers between amorphous silica and largely crystalline hafnia", "design": {"dopant": "Sc", "codopant": "Al", "share": 75}, "added_cations_1e14_per_cm2": {"Al": 5.44, "Sc": 1.81}, "method": "Learned potentials made this structure. NEP89 quenched the two films, and PET-MAD relaxed them, and then, with every mass set to 25 u, melted the middle of the stack at 5000 K, held it at 3200 K for 4.5 ps, cooled it to 1400 K in 9 ps and then to 100 K, and relaxed it. r²SCAN at 500 eV (PAW, Γ point, dipole correction) then relaxed it for up to 12 steps, towards 0.12 eV/Å. Atoms tagged 0 stayed where the potentials put them, and those tagged 2 moved as one body. The undoped stacks' and crystalline oxides' values were calculated beforehand in the DFT code, with the same PAW files. A threshold shift is the vacuum step of a blank, which is the same stack with a layer of HfO₂, less this stack's.", "check_against_measurements": "This method missed its check: for six elements, differences between mean shifts were 0.32 V off, where 0.25 was allowed and predicting no change gives 0.44. That supports a large change's direction, and not its size. The other quantities are unchecked. Measured with Al alone, in other stacks: +40 mV for each 10¹⁴/cm² (Suarez-Segovia et al., IEEE Electron Device Letters), and +0.12 V for 0.56 nm of its oxide (Zheng et al., IEEE Transactions on Electron Devices, 2022). Measured with Sc alone, in other stacks: −0.05 V for a whole film of its oxide, with fixed charge taken out (Adachi et al., ECS Transactions 11(4), 157, 2007).", "limits": "There is no silicon channel, gate metal or fixed charge, and the layer was put at the interface by hand. The potentials have no explicit long-range electrostatics. PET-MAD's energies favour large dipoles more than r²SCAN's do, so it probably exaggerates differences between layers. The slab's free faces can set its gap. The melt's height is fixed by an assumed volume for each oxide, which the added thickness mostly repeats.", "note": "This is one small glass. Its step scatters from glass to glass by 0.6 to 1.2 V, depending on the layer, so only the mean of many is a prediction. A state's shares are as the DFT code divides it among the atoms, and another division would give other shares.", "zero_of_the_shifts": "The blank only adds HfO₂ to HfO₂, which should shift nothing, yet its vacuum step lies 0.26 ± 0.05 V from that of the stack with no layer, for an unknown cause. So the zero of these shifts is unsure by about that much, and those from the blank were mostly more negative than the measured ones.", "threshold_shift_of_all_cells_V": {"mean": 0.098, "standard_error": 0.076, "cells": 128, "mean_from_the_stack_with_no_layer": 0.363}, "r2SCAN": {"vacuum_step_hafnia_less_silica_eV": -2.335, "slab_gap_eV": 3.604, "highest_filled_state_shares": {"Si": 0.04, "O": 0.96, "Hf": 0.0, "Al": 0.0, "Sc": 0.0}, "lowest_empty_state_shares": {"Si": 0.0, "O": 0.39, "Hf": 0.61, "Al": 0.0, "Sc": 0.0}, "threshold_shift_V": 0.551, "largest_force_left_eV_per_angstrom": 0.055, "dopants": {"Al": {"effective_coordination_number": 4.05, "oxygen_bond_angstrom": 1.782, "share_of_its_oxygens_on_Si": 0.43, "share_of_its_oxygens_on_Hf": 0.52}, "Sc": {"effective_coordination_number": 4.21, "oxygen_bond_angstrom": 2.066, "share_of_its_oxygens_on_Si": 0.25, "share_of_its_oxygens_on_Hf": 0.5}}, "Si_O_Si_bridges": 41, "oxygens_on_one_Si": 14, "O_O_bonds": 0}, "structure_from_the_learned_potentials": {"cell_angstrom": [10.5, 10.5, 29.0], "elements": "Si Si Si O O Si O Si O O O O O Si O Si O Si O O O Si O O Si O O O O O Si Si Si O Si Si O Si O O O O Si O Si O O O O O Si Si O O O Si Si O O O Si O O Si O O O O O O O O O O Hf O Hf Hf Hf O O Hf O O O O O O Hf Hf O Hf Hf O O Hf Hf O O Hf Hf Hf O O O Hf O Hf O Hf Hf O O O O O Hf O O Hf O O O O O O O O O O Hf O O O O O Hf O O Hf O O O Hf O O O Al O O Al Al O O O O Al O Sc O Sc Al Al O", "tags": "01111111100001010101110111110010001100111110011111000000000100001001011121112222112112211221212212122121211122121112112211112121121122212122222111111111111111111111", "positions_angstrom": [[6.223, 4.49, 6.792], [7.629, 5.272, 11.535], [7.6, 3.431, 9.396], [7.2, 10.453, 13.461], [9.979, 7.127, 17.035], [1.166, 5.966, 10.833], [0.967, 5.019, 9.498], [0.229, 0.237, 12.418], [3.046, 8.871, 17.78], [4.187, 0.811, 6.142], [7.568, 8.087, 6.243], [6.368, 3.982, 8.32], [7.666, 4.291, 6.044], [5.153, 6.56, 12.411], [9.73, 7.758, 7.724], [4.02, 1.353, 12.257], [4.166, 2.169, 8.336], [7.757, 9.967, 11.988], [9.373, 4.705, 7.979], [6.078, 3.515, 17.665], [5.198, 2.424, 12.895], [4.144, 9.141, 14.124], [4.89, 8.663, 6.597], [9.351, 9.894, 12.095], [8.69, 6.768, 16.078], [7.78, 6.356, 10.326], [7.03, 8.682, 11.312], [7.421, 0.653, 10.923], [3.679, 10.112, 8.435], [10.27, 10.38, 7.452], [7.598, 0.436, 9.32], [9.988, 9.17, 8.466], [6.169, 7.696, 7.052], [6.127, 0.39, 8.617], [6.625, 7.506, 10.234], [4.985, 3.899, 13.721], [9.416, 6.224, 5.695], [9.2, 7.764, 6.19], [9.187, 3.616, 10.026], [1.347, 4.863, 11.968], [4.431, 5.134, 12.828], [1.288, 9.654, 11.683], [1.187, 8.4, 10.621], [8.571, 9.499, 9.143], [10.389, 3.931, 8.991], [4.579, 7.796, 13.266], [7.992, 1.927, 8.8], [6.905, 3.956, 10.809], [0.033, 7.219, 10.931], [8.267, 8.073, 15.222], [9.216, 4.729, 6.348], [3.746, 9.859, 6.815], [6.428, 7.874, 8.676], [5.076, 3.48, 6.187], [2.205, 9.547, 6.275], [0.645, 10.102, 6.119], [0.906, 2.618, 6.449], [0.977, 9.071, 9.086], [0.717, 1.18, 5.647], [5.205, 6.93, 10.822], [3.995, 2.358, 6.716], [5.842, 6.102, 6.754], [2.51, 2.918, 6.324], [4.596, 0.791, 9.098], [4.416, 0.974, 10.704], [0.59, 2.769, 8.069], [10.373, 3.712, 5.773], [2.334, 7.186, 10.666], [10.183, 8.895, 5.424], [8.839, 4.8, 12.458], [9.148, 5.422, 15.222], [6.713, 6.098, 12.661], [9.778, 4.49, 21.754], [0.554, 9.911, 17.35], [4.562, 2.452, 16.914], [4.072, 3.917, 15.087], [1.029, 0.355, 22.047], [6.278, 8.263, 23.144], [2.774, 3.017, 23.146], [6.278, 9.737, 21.755], [1.338, 2.898, 19.277], [9.845, 3.389, 19.614], [6.278, 1.765, 21.561], [1.072, 0.064, 19.87], [0.611, 8.034, 19.341], [4.526, 1.72, 23.519], [1.028, 1.725, 23.519], [4.536, 9.42, 19.796], [7.614, 1.281, 18.231], [9.778, 3.019, 23.146], [2.779, 9.74, 21.761], [9.787, 6.47, 19.01], [6.275, 3.016, 23.146], [2.734, 8.883, 14.9], [1.028, 6.973, 23.52], [9.781, 8.268, 23.148], [7.17, 9.535, 15.973], [2.778, 1.767, 21.561], [5.221, 1.631, 15.334], [4.528, 0.353, 22.046], [4.526, 5.602, 22.04], [9.79, 9.692, 19.075], [6.281, 7.014, 21.557], [2.925, 6.49, 18.988], [8.024, 1.72, 23.518], [1.244, 1.227, 17.983], [1.784, 5.925, 16.011], [2.661, 4.547, 19.33], [8.029, 6.97, 23.513], [1.027, 5.607, 22.044], [6.528, 8.478, 19.768], [1.024, 4.167, 23.573], [5.65, 0.856, 18.015], [7.81, 2.923, 19.5], [0.267, 1.772, 11.892], [4.526, 4.162, 23.567], [6.889, 1.751, 14.316], [0.78, 5.323, 19.986], [9.784, 1.77, 21.563], [2.779, 8.266, 23.146], [2.768, 2.302, 12.415], [3.245, 1.015, 17.639], [8.463, 8.023, 19.447], [7.82, 10.489, 19.918], [8.026, 4.163, 23.569], [8.258, 5.375, 19.944], [9.78, 9.74, 21.76], [3.175, 4.009, 17.452], [0.308, 0.409, 14.047], [6.277, 4.487, 21.754], [2.6, 8.276, 19.657], [7.603, 1.045, 16.066], [4.529, 6.968, 23.513], [2.777, 7.017, 21.559], [9.788, 7.019, 21.56], [4.545, 4.459, 20.019], [8.027, 5.602, 22.042], [8.349, 9.888, 17.605], [2.775, 4.49, 21.758], [8.028, 0.352, 22.046], [4.53, 9.41, 23.571], [8.026, 9.412, 23.572], [1.03, 9.416, 23.576], [6.437, 4.51, 19.327], [9.697, 1.488, 18.66], [5.327, 9.365, 15.23], [0.542, 2.311, 16.416], [4.418, 10.036, 18.04], [9.92, 4.559, 17.971], [8.78, 2.642, 14.423], [1.248, 3.182, 12.496], [3.405, 5.256, 16.115], [6.593, 3.914, 14.2], [7.44, 6.352, 17.0], [4.597, 6.429, 16.334], [5.953, 8.746, 17.682], [8.377, 4.341, 14.038], [5.933, 6.598, 19.08], [1.658, 8.33, 16.394], [0.739, 3.456, 14.197], [0.417, 4.492, 16.017], [10.453, 1.96, 14.758], [5.821, 6.952, 17.34], [4.073, 10.464, 13.118]]}, "structure_after_r2SCAN": {"cell_angstrom": [10.5, 10.5, 29.0], "elements": "Si Si Si O O Si O Si O O O O O Si O Si O Si O O O Si O O Si O O O O O Si Si Si O Si Si O Si O O O O Si O Si O O O O O Si Si O O O Si Si O O O Si O O Si O O O O O O O O O O Hf O Hf Hf Hf O O Hf O O O O O O Hf Hf O Hf Hf O O Hf Hf O O Hf Hf Hf O O O Hf O Hf O Hf Hf O O O O O Hf O O Hf O O O O O O O O O O Hf O O O O O Hf O O Hf O O O Hf O O O Al O O Al Al O O O O Al O Sc O Sc Al Al O", "tags": "01111111100001010101110111110010001100111110011111000000000100001001011121112222112112211221212212122121211122121112112211112121121122212122222111111111111111111111", "positions_angstrom": [[6.223, 4.49, 6.792], [7.766, 5.126, 11.463], [7.598, 3.391, 9.371], [7.473, 9.995, 13.44], [10.154, 6.62, 16.865], [1.324, 5.851, 10.804], [1.005, 4.969, 9.47], [0.419, 0.049, 12.224], [3.248, 8.278, 17.547], [4.187, 0.811, 6.142], [7.568, 8.087, 6.243], [6.368, 3.982, 8.32], [7.666, 4.291, 6.044], [5.29, 6.266, 12.304], [9.73, 7.758, 7.724], [4.146, 1.084, 12.253], [4.166, 2.169, 8.336], [7.932, 9.7, 11.871], [9.373, 4.705, 7.979], [6.151, 3.055, 17.347], [5.425, 2.081, 12.753], [4.236, 8.801, 13.994], [4.89, 8.663, 6.597], [9.532, 9.755, 11.808], [8.884, 6.289, 15.876], [7.882, 6.18, 10.213], [7.161, 8.434, 11.258], [7.408, 0.467, 10.978], [3.679, 10.112, 8.435], [10.27, 10.38, 7.452], [7.579, 0.388, 9.344], [9.988, 9.17, 8.466], [6.169, 7.696, 7.052], [6.127, 0.39, 8.617], [6.706, 7.313, 10.154], [5.219, 3.559, 13.541], [9.416, 6.224, 5.695], [9.2, 7.764, 6.19], [9.185, 3.593, 10.003], [1.592, 4.695, 11.887], [4.634, 4.805, 12.694], [1.524, 9.491, 11.593], [1.312, 8.269, 10.528], [8.571, 9.499, 9.143], [10.389, 3.931, 8.991], [4.648, 7.482, 13.119], [7.993, 1.877, 8.857], [6.928, 3.839, 10.814], [0.2, 7.097, 10.993], [8.429, 7.558, 14.988], [9.216, 4.729, 6.348], [3.746, 9.859, 6.815], [6.428, 7.874, 8.676], [5.076, 3.48, 6.187], [2.205, 9.547, 6.275], [0.645, 10.102, 6.119], [0.906, 2.618, 6.449], [0.977, 9.071, 9.086], [0.717, 1.18, 5.647], [5.322, 6.656, 10.725], [3.995, 2.358, 6.716], [5.842, 6.102, 6.754], [2.51, 2.918, 6.324], [4.596, 0.791, 9.098], [4.42, 0.824, 10.682], [0.59, 2.769, 8.069], [10.373, 3.712, 5.773], [2.462, 7.063, 10.478], [10.183, 8.895, 5.424], [9.009, 4.658, 12.343], [9.41, 4.972, 15.048], [6.863, 5.932, 12.604], [9.969, 3.679, 21.464], [0.734, 9.293, 17.066], [4.694, 1.914, 16.638], [4.289, 3.459, 14.882], [1.22, -0.456, 21.757], [6.469, 7.452, 22.854], [2.965, 2.206, 22.857], [6.469, 8.926, 21.465], [1.528, 2.245, 19.012], [10.025, 2.727, 19.32], [6.469, 0.954, 21.272], [1.294, -0.656, 19.579], [0.806, 7.38, 19.119], [4.717, 0.909, 23.23], [1.219, 0.914, 23.23], [4.738, 8.87, 19.541], [7.802, 0.639, 17.966], [9.969, 2.208, 22.857], [2.97, 8.929, 21.471], [9.972, 5.839, 18.814], [6.466, 2.204, 22.856], [2.815, 8.516, 14.711], [1.219, 6.162, 23.23], [9.972, 7.456, 22.858], [7.358, 9.099, 15.597], [2.969, 0.956, 21.271], [5.458, 1.152, 15.097], [4.719, -0.458, 21.756], [4.717, 4.79, 21.75], [9.98, 9.021, 18.728], [6.472, 6.202, 21.268], [3.051, 5.871, 18.678], [8.215, 0.909, 23.228], [1.433, 0.611, 17.699], [1.998, 5.522, 15.794], [2.829, 3.944, 19.039], [8.22, 6.159, 23.223], [1.218, 4.795, 21.754], [6.712, 7.857, 19.471], [1.215, 3.356, 23.283], [5.823, 0.323, 17.746], [7.972, 2.311, 19.14], [0.497, 1.6, 11.735], [4.718, 3.35, 23.278], [7.121, 1.401, 14.124], [0.956, 4.628, 19.723], [9.975, 0.958, 21.273], [2.97, 7.454, 22.856], [2.955, 2.084, 12.525], [3.421, 0.416, 17.315], [8.644, 7.379, 19.183], [7.991, 9.782, 19.622], [8.217, 3.352, 23.279], [8.455, 4.693, 19.676], [9.971, 8.929, 21.47], [3.244, 3.467, 17.139], [0.456, 0.096, 13.845], [6.468, 3.676, 21.464], [2.786, 7.675, 19.393], [7.827, 0.634, 15.859], [4.72, 6.157, 23.223], [2.968, 6.206, 21.27], [9.98, 6.208, 21.271], [4.722, 3.878, 19.718], [8.218, 4.791, 21.752], [8.53, 9.284, 17.254], [2.966, 3.678, 21.468], [8.219, -0.46, 21.757], [4.721, 8.599, 23.281], [8.218, 8.601, 23.282], [1.221, 8.604, 23.287], [6.608, 3.937, 19.004], [9.894, 0.815, 18.429], [5.402, 8.962, 15.132], [0.736, 1.815, 16.227], [4.632, 9.453, 17.732], [10.109, 3.975, 17.726], [8.99, 2.276, 14.193], [1.467, 2.995, 12.385], [3.592, 4.78, 15.888], [6.823, 3.575, 14.019], [7.635, 5.791, 16.747], [4.795, 5.947, 16.024], [6.154, 8.192, 17.434], [8.605, 3.976, 13.846], [6.107, 5.994, 18.764], [1.838, 7.733, 16.162], [0.907, 3.149, 14.073], [0.639, 4.063, 15.881], [10.643, 1.615, 14.572], [6.027, 6.419, 17.039], [4.208, 10.159, 13.04]]}, "run_times": ["melt and quench of 2 cells with the learned potential PET-MAD, 64 runs (164 atoms): 2,439 to 7,395 s each on 4 vCPUs (AMD EPYC, Intel Xeon).", "r²SCAN relaxation, 128 runs (164 atoms): 96 to 941 s each on 16 vCPUs (AMD EPYC, Intel Xeon).", "HSE06 single point, 4 runs (164 atoms): 360 to 808 s each on 16 vCPUs (AMD EPYC, Intel Xeon)."]}